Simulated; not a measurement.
{"formula": "AgAuTe2Se2", "space_group": "P2/c", "property": "electric field gradients and quadrupole couplings", "method": {"name": "r²SCAN+rVV10", "program": "dft", "known_error": "These runs use's own PAW data, which differ from the ground state's."}, "notes": ["The gradients are for atoms at rest. Vzz is the tensor's principal value of largest size. A coupling is the size of eQVzz/h, for the isotope's tabulated quadrupole moment Q (Stone, IAEA, INDC(NDS)-0833, 2021).", "Spin–orbit coupling is left out, which can move the gradients at and beside Au and Te. In our tests it moved some heavy elements' by next to nothing, and Bi's in Bi₂Se₃ by over half.", "The remaining notes are on the crystal's structure and ground state.", "r²SCAN+rVV10 puts Cu's and Ag's filled d levels too high, so such a compound's gap is typically 0.6 to 1.1 eV too narrow, and can close."], "caution": "Some of these results are doubtful; see the notes after them.", "structure": {"cell": {"a": 8.644, "b": 4.363, "c": 9.745, "beta": 122.68}, "sites": [["Ag", "2e", 0, -0.017, 0.25], ["Au", "2b", 0.5, 0.5, 0], ["Te", "4g", 0.3008, 0.0985, 0.5528], ["Se", "4g", 0.2153, 0.4516, 0.7176]], "relaxed_in": "r²SCAN+rVV10", "starting_structure": "a calculated one, made by putting other elements into a structure from the Materials Project or the Crystallography Open Database and relaxing it with the learned potential PET-OMat"}, "values": {"sites": {"Ag": {"Vzz_1e21_V_per_m2": -6.74, "asymmetry": 0.15}, "Au": {"Vzz_1e21_V_per_m2": 22.9, "asymmetry": 0.1, "Vzz_axis": "at 88° to its shortest bond (to Se)", "isotope": "197Au", "quadrupole_coupling_size_MHz": 303, "highest_NQR_line_MHz": 152}, "Te": {"Vzz_1e21_V_per_m2": -54.1, "asymmetry": 0.91}, "Se": {"Vzz_1e21_V_per_m2": -32.7, "asymmetry": 0.93}}}, "ground_state": {"method": "r²SCAN+rVV10", "program": "dft", "energy_above_hull_meV_per_atom": 32, "magnetic_order": "none"}, "notes_on_the_results": {"notes": ["Among the atoms of Au, Vzz lies along 2 different directions.", "By Löwdin's projections in the DFT code, Au's d orbitals hold 9.52 electrons, and dxy + dx²−y² − (dxz + dyz)/2 − dz² is −0.27, with z along the axis of Vzz. These counts move charge from anions to cations, so they compare only between sites with like neighbours, and to about 0.03 electron. A positive imbalance makes Vzz more positive, but uneven p orbitals, which aren't counted, often outweigh it.", "The gradient at Au is less sure than the known error says. Those of linear gold(I) were 11 to 38% too small, and those of square-planar gold(III) up to 1.9 mm/s off, most of all where the measured one is near zero.", "At Ag, Te and Se, a coarser mesh of k-points may change the gradient by up to a quarter, or by 0.04 × 10²¹ V/m² where it is small.", "Where the asymmetry is near 1, Vzz's sign and axis say little."]}, "run_times": {"this_property": ["r²SCAN+rVV10 single point with electric field gradients (12 atoms, 630 k-points): 54 s on 16 vCPUs (Intel Xeon).", "r²SCAN+rVV10 single point with electric field gradients on a coarser k-mesh as a check (12 atoms, 300 k-points): 65 s on 4 vCPUs (Intel Xeon).", "r²SCAN+rVV10 single point (12 atoms, 300 k-points): 27 s on 16 vCPUs (AMD EPYC).", "Together these used 26 vCPU-minutes."]}}